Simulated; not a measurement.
{"material": "amorphous Hf₀.₇Si₀.₃O₂ on InGaAs₂", "family": "amorphous insulators on silicon, germanium and other cubic channels", "design": {"channel": "InGaAs2", "host": "Hf", "guest": "Si", "share": 0.3, "nitrogen": 0}, "what": "one periodic stack of amorphous Hf₀.₇Si₀.₃O₂ and InGaAs₂(001), with two interfaces", "formula": "Ga24Hf33In24As40O106Si14", "method": "A stack is periodic, with two abrupt interfaces on InGaAs₂(001), and has no native oxide, interlayer, hydrogen or fixed charge. Both of the channel's faces end in Ga and In. The insulator has just enough extra anions to take the electrons of the faces' cut bonds. The channel is an unstrained, ordered cell of eight atoms, and not a random alloy. The insulator was melted and quenched between the faces by the learned potential PET-MAD, with every mass set to 25 u, under restraints that keep the channel whole, its back bonds free of anions, the anions apart and the film unpolarised. Then r²SCAN relaxed it for up to about eight steps at one k-point, with the channel's inner planes held, and lined up the two sides by the potentials at their atoms. The insulator's edges are medians over 6 cells of the glass alone, which PET-MAD quenched and r²SCAN relaxed. They are from PBE0 with 1/ε∞ of exact exchange, in one snapshot of PET-MAD's zero-point and 300 K vibrations. The channel's edges are HSE06's at r²SCAN's lattice, with the valence edge raised as spin–orbit coupling raises r²SCAN's. The code is our DFT code, but for the channel's lattice and spin–orbit shift and the glass's ε∞, which are VASP's.", "check_against_measurements": {"summary": "This method failed its check, against internal photoemission from one group on 12 channels and photoemission from seven groups on silicon. Between channels, a change in the insulator's conduction edge over the channel's valence edge was 0.68 eV off (root mean square), where 0.5 was allowed and predicting no change gives 0.70. A change of insulator was 0.69 eV off for electrons, against 0.64, and 0.87 for holes, against 0.92. Without silica, both were about twice as far off as predicting no change. Against internal photoemission, the conduction edges of insulators other than silica lay 0.5 eV too low on silicon, on average, and 0.5 eV too high on germanium. Barriers for holes were 0.7 eV too high on average, and Al₂O₃'s and HfO₂'s on silicon 0.9 to 2.3 eV too high. Nine of the alloy channels weren't compared, SiGe among them. The channel's gap, which the barrier for electrons subtracts, is unchecked, as are the density, the permittivity and the bonds.", "properties": {}}, "caveats": ["The potential feels no long-range field, and it sets where the ions near the interface end up, and so the interface's dipole. Melting eight pairs again in r²SCAN moved their mean barriers by up to 0.7 eV, and the standard errors leave that out.", "A stack has a gap if r²SCAN gives it over 0.3 eV at its one k-point. The others are averaged in, and the mean is unsound if they are the majority.", "By our own rule, a cell is partly crystallised if its cations' strongest Bragg peak is over half a perfect crystal's. Glassy ones have 0.15 to 0.4 of it, and some lie between.", "The hybrid's gaps of these glasses can miss those of real films by about 2 eV either way. Silica's is 9.9 eV against a measured 8.9 (Afanas'ev and Stesmans, 2000)."], "against_photoemission": "This very pair wasn't compared. In the check's HfO₂ on InGaAs₂, the insulator's conduction edge over the channel's valence edge is within 0.1 eV of one group's measured value, and the barrier for holes is 0.55 eV above what follows from that group's gap of the insulator. This design may miss by another amount.", "this_stack": {"electron_barrier_ev": 3.79, "hole_barrier_ev": 2.589, "r2scan_gap_at_one_k_point_ev": 1.577}, "mean_of_all_stacks": {"electron_barrier_ev": 3.303, "hole_barrier_ev": 3.077, "percent_with_a_gap": 100.0}, "partly_crystallised": false, "strongest_bragg_peak_of_the_cations": 0.321, "mean_atom_of_the_channel_faces": {"bonds_to_insulator_anions": 2.188, "bonds_to_insulator_cations": 0.062, "bonds_along_the_face": 0.0, "share_with_under_four_bonds": 0.0}, "largest_force_left_ev_angstrom": 0.077, "quench_ps": 13.8, "structure_from_learned_potential": {"lattice_angstrom": [[11.782, 0.0, 0.0], [0.0, 11.782, 0.0], [0.0, 0.0, 32.624]], "sites_fractional": [["Ga", 0.956, 0.9628, 0.4477], ["In", 0.2548, 0.261, 0.4421], ["Ga", 0.967, 0.4835, 0.4565], ["In", 0.2876, 0.7791, 0.458], ["Ga", 0.4829, 0.9952, 0.4493], ["In", 0.7609, 0.2733, 0.4553], ["Ga", 0.4849, 0.486, 0.4362], ["In", 0.7389, 0.7301, 0.4518], ["As", 0.0934, 0.3701, 0.4073], ["As", 0.3818, 0.1221, 0.4019], ["As", 0.1137, 0.8641, 0.4126], ["As", 0.3753, 0.6338, 0.4032], ["As", 0.6218, 0.3673, 0.401], ["As", 0.8724, 0.123, 0.4083], ["As", 0.6081, 0.8649, 0.4086], ["As", 0.8859, 0.6221, 0.4069], ["Ga", 0.9953, 0.2425, 0.3605], ["In", 0.2411, 0.9934, 0.3621], ["Ga", 0.0005, 0.7469, 0.3622], ["In", 0.2392, 0.4946, 0.3621], ["Ga", 0.4976, 0.2466, 0.359], ["In", 0.741, 0.9927, 0.362], ["Ga", 0.4988, 0.7488, 0.3595], ["In", 0.7537, 0.502, 0.3599], ["As", 0.1151, 0.125, 0.316], ["As", 0.385, 0.375, 0.316], ["As", 0.1151, 0.625, 0.316], ["As", 0.385, 0.875, 0.316], ["As", 0.6151, 0.125, 0.316], ["As", 0.885, 0.375, 0.316], ["As", 0.6151, 0.625, 0.316], ["As", 0.885, 0.875, 0.316], ["Ga", 0.0, 0.0, 0.2708], ["In", 0.25, 0.25, 0.2708], ["Ga", 0.0, 0.5, 0.2708], ["In", 0.25, 0.75, 0.2708], ["Ga", 0.5, 0.0, 0.2708], ["In", 0.75, 0.25, 0.2708], ["Ga", 0.5, 0.5, 0.2708], ["In", 0.75, 0.75, 0.2708], ["As", 0.1151, 0.375, 0.2257], ["As", 0.385, 0.125, 0.2257], ["As", 0.1151, 0.875, 0.2257], ["As", 0.385, 0.625, 0.2257], ["As", 0.6151, 0.375, 0.2257], ["As", 0.885, 0.125, 0.2257], ["As", 0.6151, 0.875, 0.2257], ["As", 0.885, 0.625, 0.2257], ["Ga", 0.0, 0.25, 0.1806], ["In", 0.25, 0.0, 0.1806], ["Ga", 0.0, 0.75, 0.1806], ["In", 0.25, 0.5, 0.1806], ["Ga", 0.5, 0.25, 0.1806], ["In", 0.75, 0.0, 0.1806], ["Ga", 0.5, 0.75, 0.1806], ["In", 0.75, 0.5, 0.1806], ["As", 0.1151, 0.125, 0.1354], ["As", 0.385, 0.375, 0.1354], ["As", 0.1151, 0.625, 0.1354], ["As", 0.385, 0.875, 0.1354], ["As", 0.6151, 0.125, 0.1354], ["As", 0.885, 0.375, 0.1354], ["As", 0.6151, 0.625, 0.1354], ["As", 0.885, 0.875, 0.1354], ["Ga", 0.006, 0.9997, 0.0895], ["In", 0.2487, 0.2488, 0.09], ["Ga", 0.9913, 0.5081, 0.0891], ["In", 0.2501, 0.7504, 0.0904], ["Ga", 0.5016, 0.001, 0.0919], ["In", 0.752, 0.2508, 0.0898], ["Ga", 0.5031, 0.5017, 0.0924], ["In", 0.7535, 0.7459, 0.0898], ["As", 0.1146, 0.3844, 0.0479], ["As", 0.3819, 0.1135, 0.0462], ["As", 0.1295, 0.8808, 0.0427], ["As", 0.3931, 0.6277, 0.0473], ["As", 0.6149, 0.3808, 0.0469], ["As", 0.8945, 0.1309, 0.0458], ["As", 0.6215, 0.8836, 0.0467], ["As", 0.8704, 0.6202, 0.039], ["Ga", 0.0302, 0.2405, 0.0035], ["In", 0.2656, 0.9988, 0.9908], ["Ga", 0.9852, 0.7706, 0.0067], ["In", 0.2664, 0.4909, 0.0062], ["Ga", 0.4776, 0.2645, 0.0101], ["In", 0.7713, 0.9951, 0.0031], ["Ga", 0.4908, 0.7696, 0.0061], ["In", 0.7173, 0.4883, 0.9876], ["O", 0.7055, 0.767, 0.7571], ["O", 0.907, 0.8925, 0.9811], ["O", 0.48, 0.2044, 0.8067], ["O", 0.3565, 0.0437, 0.6566], ["Hf", 0.4597, 0.6353, 0.5339], ["Hf", 0.7792, 0.4043, 0.7594], ["Hf", 0.5845, 0.8837, 0.5632], ["Si", 0.3656, 0.7987, 0.6126], ["O", 0.9114, 0.4255, 0.6413], ["O", 0.014, 0.5195, 0.9448], ["O", 0.5327, 0.7772, 0.5201], ["O", 0.6844, 0.8008, 0.5986], ["O", 0.5321, 0.2719, 0.713], ["O", 0.4794, 0.2549, 0.8815], ["O", 0.6812, 0.2566, 0.7804], ["Hf", 0.0107, 0.5677, 0.6431], ["O", 0.0314, 0.2917, 0.946], ["Hf", 0.3907, 0.2019, 0.683], ["O", 0.0755, 0.5034, 0.4946], ["O", 0.1209, 0.7493, 0.7819], ["O", 0.1964, 0.9043, 0.7202], ["Hf", 0.7153, 0.668, 0.6979], ["O", 0.4001, 0.4688, 0.6353], ["O", 0.5182, 0.1961, 0.6367], ["Hf", 0.6268, 0.1549, 0.5301], ["O", 0.9148, 0.6869, 0.7849], ["O", 0.2671, 0.0469, 0.9303], ["O", 0.5621, 0.7465, 0.9539], ["Si", 0.4789, 0.8442, 0.9297], ["O", 0.308, 0.661, 0.5061], ["O", 0.4696, 0.2268, 0.5503], ["O", 0.7967, 0.4409, 0.5709], ["O", 0.8983, 0.0984, 0.5766], ["O", 0.1987, 0.145, 0.8566], ["Si", 0.9726, 0.0524, 0.6163], ["O", 0.7857, 0.3167, 0.7058], ["O", 0.5731, 0.0907, 0.4804], ["Hf", 0.0338, 0.6946, 0.8363], ["O", 0.0255, 0.6221, 0.6981], ["O", 0.9353, 0.4553, 0.7623], ["O", 0.5261, 0.4949, 0.9577], ["O", 0.7211, 0.567, 0.9314], ["O", 0.6683, 0.4314, 0.6387], ["O", 0.8091, 0.8437, 0.9026], ["Hf", 0.8036, 0.9905, 0.7088], ["Si", 0.8327, 0.7967, 0.7788], ["Hf", 0.6529, 0.2516, 0.6676], ["O", 0.7207, 0.9557, 0.5294], ["O", 0.0383, 0.7438, 0.9491], ["Hf", 0.2617, 0.5305, 0.8511], ["O", 0.6634, 0.9892, 0.7604], ["Si", 0.5995, 0.8655, 0.7631], ["O", 0.0469, 0.8397, 0.8695], ["Hf", 0.5373, 0.5477, 0.6259], ["O", 0.1602, 0.3234, 0.5715], ["O", 0.7424, 0.4233, 0.822], ["O", 0.8564, 0.3816, 0.978], ["Hf", 0.0492, 0.5735, 0.7552], ["O", 0.5347, 0.2341, 0.9574], ["O", 0.7131, 0.5376, 0.7352], ["O", 0.2976, 0.3838, 0.8253], ["Hf", 0.8331, 0.8034, 0.6259], ["Hf", 0.3631, 0.9227, 0.7056], ["Hf", 0.9598, 0.8907, 0.9219], ["O", 0.2997, 0.904, 0.8602], ["Hf", 0.7036, 0.4821, 0.5222], ["O", 0.3599, 0.3508, 0.9845], ["O", 0.675, 0.1047, 0.697], ["O", 0.2669, 0.2647, 0.506], ["O", 0.6696, 0.6747, 0.8669], ["O", 0.8113, 0.1902, 0.5136], ["Hf", 0.3981, 0.8007, 0.8293], ["O", 0.8981, 0.8439, 0.5614], ["O", 0.346, 0.6435, 0.8231], ["Si", 0.7801, 0.7566, 0.8661], ["Hf", 0.1624, 0.1733, 0.9233], ["O", 0.2148, 0.604, 0.9629], ["O", 0.5126, 0.8526, 0.726], ["O", 0.3348, 0.4755, 0.5499], ["O", 0.3684, 0.9224, 0.474], ["O", 0.8328, 0.4231, 0.478], ["O", 0.4221, 0.0805, 0.7302], ["Si", 0.9435, 0.4, 0.9407], ["O", 0.1369, 0.6281, 0.8876], ["O", 0.2417, 0.7807, 0.5933], ["O", 0.5281, 0.9645, 0.9149], ["O", 0.5669, 0.054, 0.5741], ["O", 0.0725, 0.9761, 0.597], ["O", 0.8842, 0.8967, 0.7522], ["O", 0.042, 0.0356, 0.9065], ["O", 0.8588, 0.8507, 0.4754], ["Si", 0.93, 0.135, 0.531], ["Hf", 0.3996, 0.1057, 0.5976], ["O", 0.7325, 0.0709, 0.9499], ["Si", 0.1034, 0.6216, 0.9363], ["O", 0.1312, 0.5484, 0.5937], ["O", 0.798, 0.8323, 0.8253], ["O", 0.3234, 0.8552, 0.7765], ["Hf", 0.254, 0.4062, 0.6128], ["O", 0.1436, 0.1447, 0.9853], ["O", 0.8858, 0.971, 0.6436], ["O", 0.0969, 0.7283, 0.5277], ["O", 0.0162, 0.1637, 0.6388], ["O", 0.1832, 0.485, 0.7403], ["Si", 0.7922, 0.3952, 0.6173], ["O", 0.9077, 0.1152, 0.7119], ["O", 0.825, 0.6409, 0.6505], ["O", 0.6019, 0.4449, 0.8791], ["O", 0.3904, 0.3723, 0.4564], ["O", 0.4445, 0.6894, 0.5952], ["Hf", 0.9374, 0.2539, 0.6815], ["O", 0.5472, 0.8465, 0.8079], ["O", 0.4249, 0.9106, 0.5909], ["O", 0.2562, 0.1124, 0.5629], ["O", 0.6865, 0.1808, 0.8707], ["O", 0.3885, 0.5151, 0.8957], ["O", 0.7594, 0.8352, 0.6813], ["Hf", 0.5712, 0.1442, 0.7539], ["O", 0.0554, 0.1865, 0.5231], ["Hf", 0.6164, 0.2965, 0.838], ["O", 0.7317, 0.6335, 0.5025], ["O", 0.7855, 0.2579, 0.6257], ["O", 0.1321, 0.9638, 0.7983], ["O", 0.366, 0.8072, 0.661], ["Hf", 0.0848, 0.8175, 0.5787], ["O", 0.4508, 0.7569, 0.8918], ["Si", 0.8467, 0.9067, 0.5219], ["O", 0.315, 0.2503, 0.6265], ["O", 0.2845, 0.3062, 0.7088], ["Hf", 0.7701, 0.5081, 0.8746], ["Hf", 0.1564, 0.9784, 0.857], ["Hf", 0.3394, 0.2387, 0.8456], ["O", 0.8808, 0.6541, 0.8656], ["O", 0.2781, 0.2973, 0.9063], ["O", 0.5765, 0.5288, 0.5649], ["Hf", 0.5482, 0.6011, 0.9108], ["O", 0.884, 0.4025, 0.8962], ["O", 0.1508, 0.4416, 0.6614], ["Si", 0.1839, 0.2156, 0.5432], ["Si", 0.1856, 0.8677, 0.7678], ["Hf", 0.6052, 0.1174, 0.9188], ["O", 0.9982, 0.7314, 0.6196], ["O", 0.3937, 0.8604, 0.9703], ["Hf", 0.4254, 0.3606, 0.517], ["O", 0.062, 0.3074, 0.7142], ["O", 0.5207, 0.5163, 0.4919], ["O", 0.6241, 0.3239, 0.5077], ["O", 0.9411, 0.0095, 0.5066], ["Si", 0.1738, 0.3837, 0.708], ["Hf", 0.4339, 0.3691, 0.9279], ["O", 0.5749, 0.6498, 0.6705], ["O", 0.107, 0.553, 0.8179], ["Hf", 0.1694, 0.5792, 0.5342]]}, "structure_after_r2scan": {"lattice_angstrom": [[11.782, 0.0, 0.0], [0.0, 11.782, 0.0], [0.0, 0.0, 32.624]], "sites_fractional": [["Ga", 0.9565, 0.961, 0.4473], ["In", 0.2548, 0.2612, 0.4417], ["Ga", 0.9673, 0.4825, 0.4559], ["In", 0.2821, 0.7795, 0.46], ["Ga", 0.4804, 0.9926, 0.4496], ["In", 0.7602, 0.2708, 0.4548], ["Ga", 0.4846, 0.4866, 0.4357], ["In", 0.7371, 0.7295, 0.4523], ["As", 0.0928, 0.3689, 0.4068], ["As", 0.382, 0.1219, 0.4019], ["As", 0.1128, 0.8618, 0.4124], ["As", 0.374, 0.6361, 0.4041], ["As", 0.6214, 0.3663, 0.4011], ["As", 0.8746, 0.122, 0.4084], ["As", 0.6064, 0.8635, 0.4089], ["As", 0.8856, 0.6233, 0.4069], ["Ga", 0.9948, 0.2418, 0.3601], ["In", 0.2406, 0.9926, 0.3624], ["Ga", 0.9993, 0.7462, 0.3618], ["In", 0.2402, 0.4953, 0.3627], ["Ga", 0.4976, 0.2467, 0.3589], ["In", 0.7407, 0.9922, 0.3627], ["Ga", 0.4977, 0.7478, 0.3596], ["In", 0.7532, 0.5018, 0.3602], ["As", 0.1151, 0.125, 0.316], ["As", 0.385, 0.375, 0.316], ["As", 0.1151, 0.625, 0.316], ["As", 0.385, 0.875, 0.316], ["As", 0.6151, 0.125, 0.316], ["As", 0.885, 0.375, 0.316], ["As", 0.6151, 0.625, 0.316], ["As", 0.885, 0.875, 0.316], ["Ga", 0.0, 0.0, 0.2708], ["In", 0.25, 0.25, 0.2708], ["Ga", 0.0, 0.5, 0.2708], ["In", 0.25, 0.75, 0.2708], ["Ga", 0.5, 0.0, 0.2708], ["In", 0.75, 0.25, 0.2708], ["Ga", 0.5, 0.5, 0.2708], ["In", 0.75, 0.75, 0.2708], ["As", 0.1151, 0.375, 0.2257], ["As", 0.385, 0.125, 0.2257], ["As", 0.1151, 0.875, 0.2257], ["As", 0.385, 0.625, 0.2257], ["As", 0.6151, 0.375, 0.2257], ["As", 0.885, 0.125, 0.2257], ["As", 0.6151, 0.875, 0.2257], ["As", 0.885, 0.625, 0.2257], ["Ga", 0.0, 0.25, 0.1806], ["In", 0.25, 0.0, 0.1806], ["Ga", 0.0, 0.75, 0.1806], ["In", 0.25, 0.5, 0.1806], ["Ga", 0.5, 0.25, 0.1806], ["In", 0.75, 0.0, 0.1806], ["Ga", 0.5, 0.75, 0.1806], ["In", 0.75, 0.5, 0.1806], ["As", 0.1151, 0.125, 0.1354], ["As", 0.385, 0.375, 0.1354], ["As", 0.1151, 0.625, 0.1354], ["As", 0.385, 0.875, 0.1354], ["As", 0.6151, 0.125, 0.1354], ["As", 0.885, 0.375, 0.1354], ["As", 0.6151, 0.625, 0.1354], ["As", 0.885, 0.875, 0.1354], ["Ga", 0.0053, 0.9998, 0.0894], ["In", 0.248, 0.2498, 0.09], ["Ga", 0.991, 0.508, 0.0888], ["In", 0.2494, 0.7508, 0.0902], ["Ga", 0.5018, 0.0009, 0.092], ["In", 0.7515, 0.251, 0.0899], ["Ga", 0.5031, 0.5013, 0.0924], ["In", 0.7536, 0.7459, 0.0894], ["As", 0.1131, 0.3832, 0.0474], ["As", 0.3832, 0.1157, 0.047], ["As", 0.129, 0.8822, 0.0426], ["As", 0.3931, 0.6273, 0.0477], ["As", 0.6153, 0.3811, 0.047], ["As", 0.8935, 0.1311, 0.046], ["As", 0.6209, 0.8838, 0.0466], ["As", 0.8704, 0.6194, 0.0383], ["Ga", 0.0284, 0.2393, 0.0029], ["In", 0.2667, 0.0021, 0.9918], ["Ga", 0.9841, 0.7718, 0.0068], ["In", 0.2659, 0.4913, 0.0063], ["Ga", 0.4773, 0.266, 0.01], ["In", 0.77, 0.9958, 0.0028], ["Ga", 0.4891, 0.7698, 0.0066], ["In", 0.7177, 0.4886, 0.9879], ["O", 0.7025, 0.768, 0.7579], ["O", 0.9066, 0.8938, 0.9814], ["O", 0.4775, 0.2026, 0.807], ["O", 0.3581, 0.0423, 0.6555], ["Hf", 0.465, 0.6345, 0.533], ["Hf", 0.78, 0.4052, 0.7601], ["Hf", 0.5871, 0.8835, 0.5621], ["Si", 0.3677, 0.7969, 0.6116], ["O", 0.9117, 0.427, 0.6399], ["O", 0.0159, 0.5201, 0.9468], ["O", 0.5382, 0.7756, 0.5188], ["O", 0.6847, 0.8017, 0.5983], ["O", 0.5286, 0.2724, 0.7129], ["O", 0.479, 0.2553, 0.8817], ["O", 0.6773, 0.2583, 0.7804], ["Hf", 0.0139, 0.566, 0.6424], ["O", 0.0328, 0.293, 0.9459], ["Hf", 0.3893, 0.2004, 0.6822], ["O", 0.0774, 0.5024, 0.4934], ["O", 0.1209, 0.7455, 0.7809], ["O", 0.1978, 0.8973, 0.7185], ["Hf", 0.7126, 0.6689, 0.6981], ["O", 0.4037, 0.4643, 0.6351], ["O", 0.5193, 0.1949, 0.6366], ["Hf", 0.6288, 0.1526, 0.5292], ["O", 0.9137, 0.69, 0.7851], ["O", 0.2812, 0.0612, 0.9332], ["O", 0.5607, 0.7473, 0.9546], ["Si", 0.4778, 0.8456, 0.9306], ["O", 0.313, 0.6572, 0.5058], ["O", 0.4721, 0.226, 0.5497], ["O", 0.7959, 0.4314, 0.5697], ["O", 0.8999, 0.0963, 0.576], ["O", 0.1991, 0.1435, 0.8572], ["Si", 0.974, 0.0494, 0.6156], ["O", 0.7845, 0.3174, 0.7065], ["O", 0.5728, 0.0873, 0.4802], ["Hf", 0.0319, 0.6934, 0.836], ["O", 0.0245, 0.618, 0.6977], ["O", 0.9352, 0.4571, 0.7642], ["O", 0.5256, 0.4959, 0.9584], ["O", 0.7201, 0.5667, 0.9319], ["O", 0.6689, 0.428, 0.6377], ["O", 0.8101, 0.8422, 0.9035], ["Hf", 0.802, 0.9907, 0.7085], ["Si", 0.8296, 0.7984, 0.7795], ["Hf", 0.6507, 0.2534, 0.6685], ["O", 0.7234, 0.9547, 0.5288], ["O", 0.0381, 0.7441, 0.9496], ["Hf", 0.2608, 0.5308, 0.8516], ["O", 0.6594, 0.9901, 0.761], ["Si", 0.5966, 0.8661, 0.7639], ["O", 0.0435, 0.8388, 0.8689], ["Hf", 0.5383, 0.5459, 0.625], ["O", 0.1607, 0.3207, 0.571], ["O", 0.7409, 0.4237, 0.8226], ["O", 0.8574, 0.382, 0.9785], ["Hf", 0.051, 0.5725, 0.755], ["O", 0.536, 0.2368, 0.9576], ["O", 0.7155, 0.5391, 0.736], ["O", 0.3009, 0.3857, 0.8254], ["Hf", 0.833, 0.8015, 0.6261], ["Hf", 0.3638, 0.9216, 0.7043], ["Hf", 0.9614, 0.8898, 0.9222], ["O", 0.2889, 0.9039, 0.8605], ["Hf", 0.7052, 0.4782, 0.521], ["O", 0.3588, 0.3508, 0.9846], ["O", 0.6743, 0.1063, 0.6975], ["O", 0.2689, 0.2631, 0.5055], ["O", 0.6673, 0.6759, 0.8682], ["O", 0.8133, 0.1878, 0.5128], ["Hf", 0.3936, 0.8032, 0.8302], ["O", 0.8994, 0.8398, 0.5605], ["O", 0.3431, 0.6461, 0.8243], ["Si", 0.7784, 0.757, 0.8667], ["Hf", 0.1649, 0.1734, 0.9233], ["O", 0.2152, 0.6082, 0.9642], ["O", 0.511, 0.8517, 0.7265], ["O", 0.3366, 0.4709, 0.5498], ["O", 0.3653, 0.9225, 0.475], ["O", 0.8333, 0.421, 0.4768], ["O", 0.4207, 0.0797, 0.7295], ["Si", 0.9447, 0.4014, 0.9413], ["O", 0.1352, 0.6271, 0.8884], ["O", 0.2423, 0.7792, 0.5936], ["O", 0.5288, 0.9651, 0.9158], ["O", 0.5694, 0.0534, 0.5736], ["O", 0.0727, 0.9716, 0.5962], ["O", 0.8799, 0.8991, 0.7529], ["O", 0.0478, 0.0329, 0.9073], ["O", 0.8593, 0.8492, 0.4746], ["Si", 0.9318, 0.133, 0.5303], ["Hf", 0.4019, 0.1047, 0.5966], ["O", 0.7296, 0.0746, 0.9503], ["Si", 0.1039, 0.6225, 0.9372], ["O", 0.133, 0.5486, 0.592], ["O", 0.7941, 0.8336, 0.826], ["O", 0.3206, 0.856, 0.7774], ["Hf", 0.2574, 0.4046, 0.6112], ["O", 0.1394, 0.1415, 0.9854], ["O", 0.8858, 0.9695, 0.643], ["O", 0.1042, 0.7284, 0.526], ["O", 0.0181, 0.1596, 0.6387], ["O", 0.183, 0.4825, 0.7397], ["Si", 0.7932, 0.3922, 0.6168], ["O", 0.9069, 0.1142, 0.7118], ["O", 0.8215, 0.641, 0.6508], ["O", 0.5993, 0.4464, 0.8795], ["O", 0.389, 0.3734, 0.4554], ["O", 0.4453, 0.6864, 0.5943], ["Hf", 0.9325, 0.2504, 0.6798], ["O", 0.5432, 0.8478, 0.8087], ["O", 0.4269, 0.9078, 0.5894], ["O", 0.2581, 0.11, 0.5619], ["O", 0.6864, 0.1832, 0.8708], ["O", 0.3869, 0.5177, 0.8967], ["O", 0.7587, 0.8348, 0.6812], ["Hf", 0.568, 0.1451, 0.7542], ["O", 0.0577, 0.1834, 0.5221], ["Hf", 0.6149, 0.2976, 0.838], ["O", 0.7347, 0.6308, 0.5027], ["O", 0.7897, 0.2554, 0.6277], ["O", 0.1265, 0.9617, 0.7953], ["O", 0.3708, 0.806, 0.6601], ["Hf", 0.0854, 0.8132, 0.578], ["O", 0.4474, 0.76, 0.8926], ["Si", 0.849, 0.9047, 0.5213], ["O", 0.3174, 0.2488, 0.6249], ["O", 0.2765, 0.2997, 0.7071], ["Hf", 0.7685, 0.5093, 0.875], ["Hf", 0.1481, 0.9795, 0.8539], ["Hf", 0.3383, 0.2396, 0.8458], ["O", 0.8785, 0.6541, 0.8653], ["O", 0.2771, 0.3013, 0.9056], ["O", 0.5795, 0.527, 0.5642], ["Hf", 0.5454, 0.6021, 0.9113], ["O", 0.8846, 0.4068, 0.8969], ["O", 0.1553, 0.4447, 0.6599], ["Si", 0.1852, 0.2132, 0.5426], ["Si", 0.1843, 0.8643, 0.7663], ["Hf", 0.6034, 0.1198, 0.9185], ["O", 0.9984, 0.7289, 0.6194], ["O", 0.3934, 0.8624, 0.9715], ["Hf", 0.4269, 0.3585, 0.516], ["O", 0.0541, 0.3151, 0.7115], ["O", 0.5238, 0.5137, 0.4912], ["O", 0.6256, 0.3206, 0.506], ["O", 0.943, 0.0071, 0.5062], ["Si", 0.1708, 0.3839, 0.7062], ["Hf", 0.4334, 0.3699, 0.9278], ["O", 0.5735, 0.645, 0.6708], ["O", 0.1069, 0.5523, 0.8185], ["Hf", 0.1726, 0.5764, 0.5329]]}, "definitions": "The barrier for holes is the channel's valence edge less the insulator's, and that for electrons is the insulator's conduction edge less the channel's. By our own rule, the glass's valence edge passes over one filled level for every 20 anions, which in oxides usually puts it 0.2 to 0.7 eV under the highest, and with nitrogen can put it further. Its conduction edge passes over up to as many empty levels that are spread over fewer than ten atoms.", "run_times": ["r²SCAN and HSE06 on the channel's crystal in our DFT code (8 atoms): 279 s on 16 vCPUs (AMD EPYC).", "melt, quench and vibrations of the glass with PET-MAD, 6 runs (102 atoms): 1,969 to 2,621 s each on 4 vCPUs (AMD EPYC).", "r²SCAN relaxation of the glass in our DFT code, 6 runs (102 atoms): 174 to 953 s each on 16 vCPUs (AMD EPYC, Intel Xeon).", "levels of the glass in our DFT code, once with HSE06 and twice with dielectric-dependent PBE0, 6 runs (102 atoms): 341 to 704 s each on 16 vCPUs (AMD EPYC, Intel Xeon).", "melt and quench of the insulator on the channel with PET-MAD, 10 runs (241 atoms): 587 to 2,357 s each on 16 vCPUs (AMD EPYC, Intel Xeon).", "r²SCAN relaxation of the stack in our DFT code, 10 runs (241 atoms): 244 to 782 s each on 16 vCPUs (AMD EPYC, Intel Xeon)."]}